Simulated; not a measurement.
{"formula": "SrPd4Ag8", "space_group": "I4/mmm", "property": "optical response and colour of a metal", "method": {"name": "r²SCAN", "program": "dft", "known_error": "In our tests on 21 metals, its reflectance near 633 nm missed the measured one by 4 percentage points in the median, but by 19 to 28 in copper, TiN and AuAl₂, and in an earlier test by 38 in VN."}, "notes": ["The spectrum is that of independent particles, without local fields or spin–orbit coupling. The free electrons' damping isn't calculated, but taken as 0.1 eV. The transitions between bands are smeared by 0.1 eV, and their lifetimes, which would smooth peaks and dips, are left out.", "A reflectance is a flat surface's at normal incidence, and the colour is that of its mirror reflection in daylight. They and ε are means over polarisations. The film is free-standing and has that mean ε, and the sunlight is AM1.5G. The sphere is far smaller than the wavelength, and a value for a range is a mean over photon energy.", "r²SCAN puts the filled d bands of Ag too high, so any transitions from them begin too low, in a true metal by some tenths of an eV.", "The lowest plasmon is taken as the first energy at which ε₁ rises through zero with an ε₂ under 2, or under 5 if that zero is sharp. The strongest peak of energy loss can lie far higher."], "structure": {"cell": {"a": 9.345, "c": 5.459}, "sites": [["Sr", "2a", 0, 0, 0], ["Pd", "8f", 0.25, 0.25, 0.25], ["Ag", "8i", 0.3494, 0, 0], ["Ag", "8j", 0.2769, 0.5, 0]], "relaxed_in": "r²SCAN", "starting_structure": "a calculated one from the Alexandria database"}, "values": {"unscreened_plasma_energy_of_free_electrons_eV": 5.19, "least_unscreened_plasma_energy_over_polarisations_eV": 5.1, "polarisation_of_plasmon_and_onset": "none, as they are those of the mean ε", "lowest_plasmon_eV": 7.12, "interband_onset_eV": null, "reflectance_percent": {"450 nm": 48, "550 nm": 53, "633 nm": 58, "650 nm": 60}, "permittivity_at_633_nm": {"ε1": -5.9, "ε2": 11}, "interband_ε2": {"0.5 eV": 58, "0.75 eV": 52, "1 eV": 35, "1.25 eV": 19, "1.5 eV": 12, "2 eV": 11, "3 eV": 8.6, "5 eV": 3.7}, "plasmonic_quality_−ε1/ε2_at_633_nm": 0.54, "colour_CIELAB": {"L*": 78, "a*": 3, "b*": 5, "C*": 5}, "sunlight_absorbed_by_an_opaque_piece_percent": 34, "daylight_through_a_10_nm_film_percent": 38, "width_of_hyperbolic_range_eV": 0.0, "absorption_of_a_small_sphere_in_water_um2_per_um3": {"400 to 700 nm": 26, "700 to 1350 nm": 5.5}, "mean_interband_ε2_from_800_to_2500_nm": 34}, "ground_state": {"method": "r²SCAN", "program": "dft", "energy_above_hull_meV_per_atom": 20, "magnetic_order": "none"}, "notes_on_the_results": {"notes": ["The free electrons' plasma energy is 5.19 eV (5.2 across c and 5.1 along c). With the transitions between bands, the lowest plasmon lies at 7.12 eV, where the mean ε₁ rises through zero and ε₂, with the free electrons' part, is 2.0. By axis, the lowest plasmons are: 7.10 eV across c and 7.30 eV (a zero at 6.99 eV is too damped) along c.", "The mean ε₂ of the transitions between bands is already over 1 at 0.3 eV, the lowest energy that is looked at, so no onset is given. A clear window, in which it stays under 1 just above the plasmon, is looked for only where the plasmon lies under 5 eV.", "At 633 nm, depending on the polarisation, it reflects 57% across c and 61% along c, a contrast of 4 points.", "The absorption of a small sphere of it in water has no strong, clear peak between 0.5 and 5 eV, but rises to 116 μm² per μm³ by 5 eV. The sphere's plasmon needs ε₁ near −3.5 and a small ε₂.", "From 7.10 eV to 7.30 eV, ε₁ is negative for one polarisation and positive for another. But to count as hyperbolic it has to be larger in size than ε₂ in both, and no such range is 0.05 eV wide. Within that stretch it comes nearest at 7.20 eV, where ε is 0.15 + 1.9i across c and −0.09 + 2.1i along c."]}, "run_times": {"this_property": ["r²SCAN single point with independent-particle optics (13 atoms, 256 k-points, 128-point k-mesh for the optics, 214 bands, k·p interpolation between the k-points): 2.1 min on 4 vCPUs (AMD EPYC)."]}}